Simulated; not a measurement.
{"formula": "AgAuP3", "space_group": "C2/m", "property": "dielectric response", "method": {"name": "r²SCAN perturbation theory, at 0 K", "program": "dft", "known_error": "In our tests against measurements, in r²SCAN, electronic permittivities over 5, in transition metals' compounds, were typically 16% too high (12 crystals), and static ones under 20 in those compounds were 13% off (10, mostly measured at room temperature)."}, "notes": ["The indices and the reflectance, at normal incidence, hold well below the gap and above the vibrations, and the polarisability is by Clausius and Mossotti's relation. A single permittivity is a mean over directions, and the single index and the reflectance follow from the mean electronic permittivity. The principal indices are listed lowest first, and the birefringence is their spread.", "Tensors have x along a and y in the plane of a and b, and a Born tensor is that of the atom at its site's listed position, with a row for each direction of the field. An element's sites are numbered in the structure's order.", "The listed frequencies are harmonic, at Γ and transverse, with each degenerate set given once. Stability away from Γ wasn't calculated.", "The values leave out spin–orbit coupling."], "caution": "Some of these results are doubtful; see the notes after them.", "structure": {"cell": {"a": 5.829, "b": 14.81, "c": 4.727, "beta": 106.85}, "sites": [["Ag", "4e", 0.25, 0.25, 0], ["Au", "4h", 0, 0.1096, 0.5], ["P", "4i", 0.3171, 0, 0.0335], ["P", "8j", 0.1671, 0.3802, 0.681]], "relaxed_in": "r²SCAN", "starting_structure": "a calculated one, made by putting other elements into a structure from the Materials Project or the Crystallography Open Database and relaxing it with the learned potential PET-OMat"}, "values": {"static_permittivity": 16.3, "electronic_permittivity": 13.6, "ionic_permittivity": 2.72, "refractive_index": 3.69, "principal_refractive_indices": [3.483, 3.636, 3.927], "birefringence": 0.444, "reflectance_below_the_gap": 0.329, "electronic_polarisability_Å3_per_formula_unit": 18.8, "static_permittivity_tensor": [[18.6, 0, 1.6], [0, 13.6, 0], [1.6, 0, 16.7]], "electronic_permittivity_tensor": [[13.8, 0, 1.0], [0, 12.1, 0], [1.0, 0, 14.8]], "born_charges_e": [{"site": "Ag", "mean": 0.99, "tensor": [[1.13, 0.17, 0.1], [-0.01, 0.87, 0.5], [0.12, 0.35, 0.96]]}, {"site": "Au", "mean": 0.07, "tensor": [[0.14, 0, 0.11], [0, 0.04, 0], [-0.17, 0, 0.02]]}, {"site": "P1", "mean": -0.08, "tensor": [[-0.2, 0, -0.45], [0, -0.25, 0], [0.01, 0, 0.21]]}, {"site": "P2", "mean": -0.49, "tensor": [[-0.54, -0.24, 0.12], [-0.13, -0.34, -0.06], [0.02, 0.11, -0.59]]}], "infrared_active_frequencies_cm-1": [41, 51, 53, 84, 85, 117, 158, 166, 192, 292, 358, 363, 400, 425, 462], "permittivity_that_each_adds": [1.4, 0.41, 0.62, 0.04, 0.1, 0.0, 0.05, 0.01, 0.04, 0.01, 0.0, 0.03, 0.01, 0.0, 0.0], "other_optical_frequencies_cm-1": [42, 63, 75, 162, 251, 292, 329, 364, 379, 434, 456, 468], "highest_polar_longitudinal_frequency_cm-1": 462}, "ground_state": {"method": "r²SCAN", "program": "dft", "energy_above_hull_meV_per_atom": 7, "magnetic_order": "none"}, "notes_on_the_results": {"notes": ["The k-mesh may be coarse for the vibrations. It wasn't refined further, since a small error in their forces would change the static permittivity by under 4%.", "The least direct gap is only 1.02 eV in r²SCAN, whose gaps are usually too narrow, so the electronic permittivity and the figures that grow with it may be too large. In our tests r²SCAN's ε∞ was 7% above measurement in GaAs, but 29% in Cu₂O, whose band edge has d states.", "Of the 2.72 that the ions add to the mean permittivity, 1.40 comes from the vibration at 41 cm⁻¹ (kinetic energy 73% Ag and 19% Au), 0.62 from that at 53 cm⁻¹ (82% Ag and 15% Au) and 0.41 from that at 51 cm⁻¹ (88% Ag and 12% Au). The polar vibrations' mean frequency, weighted by what each adds and taken over inverse squares, is 47 cm⁻¹.", "The lowest optical vibration's kinetic energy is 73% Ag and 19% Au, and the highest one's 100% P.", "With so narrow a gap the electronic permittivity can be far off.", "The structure's symmetry forbids piezoelectricity.", "The remaining notes are on the crystal's structure and ground state.", "The crystal lies 7 meV per atom above another structure of this formula, one from our own calculations in space group C2/m too but with its atoms arranged differently.", "In r²SCAN, a gap as narrow as this crystal's is often half the real one, or less."]}, "run_times": {"this_property": ["r²SCAN DFPT Γ-point phonons, permittivity and Born charges with their ground state (10 atoms, 135 k-points, 189-point k-mesh for the density and further k-points of its own for the field's response): 2.2 min on 16 vCPUs (AMD EPYC)."]}}